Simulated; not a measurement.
{"formula": "V2Pt9Al", "space_group": "P4/mmm", "property": "magnetic moments under pressure", "method": {"name": "r²SCAN, from cells of slightly less and more volume with the shape and atoms relaxed, at 0 K", "program": "dft", "known_error": "In our tests of r²SCAN on three strongly magnetic metals, the net moment's fall with pressure was within 12% of the measured one in two of them, but three times too small in YFe₂, and in 29 crystals whose d ln m/d ln V was 1 or more, another meta-GGA found no magnetic order in half, and typically differed by a factor of two in the rest."}, "notes": ["The values leave out spin–orbit coupling.", "The remaining notes are on the crystal's structure and ground state.", "r²SCAN can give a metal moments that are too large, or that the real one lacks, and can choose the wrong order."], "values": {"log_moment_slope_with_log_volume": 1.48, "hydrostatic_bulk_modulus_GPa": 252}, "structure": {"cell": {"a": 3.886, "c": 11.737}, "sites": [["V", "2g", 0, 0, 0.3303], ["Pt", "1c", 0.5, 0.5, 0], ["Pt", "2e", 0, 0.5, 0.5], ["Pt", "2h", 0.5, 0.5, 0.3337], ["Pt", "4i", 0, 0.5, 0.1683], ["Al", "1a", 0, 0, 0]], "relaxed_in": "r²SCAN", "starting_structure": "a calculated one from the Alexandria database"}, "ground_state": {"method": "r²SCAN", "program": "dft", "energy_above_hull_meV_per_atom": 3, "magnetic_order": "antiferromagnetic"}, "notes_on_the_results": {"notes": ["With 2% less and more volume (steps of 0.02 in ln V), and the shape and atoms relaxed, in the same magnetic order, the pressure changes by +5.31 and −4.78 GPa, which is a bulk modulus of 252 GPa. Each 1% of volume changes a by 0.34% and c by 0.33%.", "The integral of the spin density's size, which is 0.30 μB per atom, changes by −2.88% when squeezed and by +3.04% when stretched, so d ln m/d ln V is 1.48."]}, "run_times": {"this_property": ["r²SCAN relaxation in a fixed cell, 5 runs (24 atoms, 324 k-points, spin-polarised): from 43 s (1 step) to 3.8 min (4 steps) on 16 vCPUs, summing to 9.2 min."]}}